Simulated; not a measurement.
{"formula": "C11H11N3S2", "space_group": "P-1", "property": "electric field gradients and quadrupole couplings", "method": {"name": "r²SCAN+rVV10", "program": "dft", "known_error": "In our tests on 74 crystals, 83 quadrupole couplings of various elements lay typically 10% from the measured ones, and within 25% four times in five, though small ones can be far off."}, "notes": ["The gradients are for atoms at rest. Vzz is the tensor's principal value of largest size. A coupling is the size of eQVzz/h, for the isotope's tabulated quadrupole moment Q (Stone, IAEA, INDC(NDS)-0833, 2021). A site's number counts its element's sites in the structure's order.", "Our tests had no ²H, and no ¹⁴N in a molecule. Where water or a CH₃, NH₃ or NH₄ group turns, a measured coupling is an average, and can be far smaller.", "The remaining notes are on the crystal's structure and ground state.", "In a crystal of molecules, the gap in r²SCAN+rVV10 was typically 35 to 45% narrower than by G₀W₀ in our tests."], "caution": "Some of these results are doubtful; see the notes after them.", "values": {"sites": {"C1": {"Vzz_1e21_V_per_m2": -1.05, "asymmetry": 0.26}, "C2": {"Vzz_1e21_V_per_m2": 2.85, "asymmetry": 0.11}, "C3": {"Vzz_1e21_V_per_m2": 2.83, "asymmetry": 0.17}, "C4": {"Vzz_1e21_V_per_m2": -3.0, "asymmetry": 0.19}, "C5": {"Vzz_1e21_V_per_m2": 2.88, "asymmetry": 0.17}, "C6": {"Vzz_1e21_V_per_m2": 2.05, "asymmetry": 0.98}, "C7": {"Vzz_1e21_V_per_m2": 2.81, "asymmetry": 0.16}, "C8": {"Vzz_1e21_V_per_m2": 2.73, "asymmetry": 0.19}, "C9": {"Vzz_1e21_V_per_m2": -2.07, "asymmetry": 0.91}, "C10": {"Vzz_1e21_V_per_m2": -2.02, "asymmetry": 0.42}, "C11": {"Vzz_1e21_V_per_m2": 0.78, "asymmetry": 0.72}, "H1": {"Vzz_1e21_V_per_m2": 2.8, "asymmetry": 0.25, "isotope": "2H", "quadrupole_coupling_size_MHz": 0.194, "highest_NQR_line_MHz": 0.157}, "H2": {"Vzz_1e21_V_per_m2": 2.88, "asymmetry": 0.06, "isotope": "2H", "quadrupole_coupling_size_MHz": 0.199, "highest_NQR_line_MHz": 0.152}, "H3": {"Vzz_1e21_V_per_m2": 2.78, "asymmetry": 0.06, "isotope": "2H", "quadrupole_coupling_size_MHz": 0.192, "highest_NQR_line_MHz": 0.147}, "H4": {"Vzz_1e21_V_per_m2": 2.92, "asymmetry": 0.05, "isotope": "2H", "quadrupole_coupling_size_MHz": 0.202, "highest_NQR_line_MHz": 0.154}, "H5": {"Vzz_1e21_V_per_m2": 2.77, "asymmetry": 0.24, "isotope": "2H", "quadrupole_coupling_size_MHz": 0.192, "highest_NQR_line_MHz": 0.155}, "H6": {"Vzz_1e21_V_per_m2": 2.79, "asymmetry": 0.04, "isotope": "2H", "quadrupole_coupling_size_MHz": 0.193, "highest_NQR_line_MHz": 0.146}, "H7": {"Vzz_1e21_V_per_m2": 2.91, "asymmetry": 0.07, "isotope": "2H", "quadrupole_coupling_size_MHz": 0.201, "highest_NQR_line_MHz": 0.154}, "H8": {"Vzz_1e21_V_per_m2": 2.8, "asymmetry": 0.02, "isotope": "2H", "quadrupole_coupling_size_MHz": 0.194, "highest_NQR_line_MHz": 0.146}, "H9": {"Vzz_1e21_V_per_m2": 2.87, "asymmetry": 0.1, "isotope": "2H", "quadrupole_coupling_size_MHz": 0.199, "highest_NQR_line_MHz": 0.154}, "H10": {"Vzz_1e21_V_per_m2": 2.89, "asymmetry": 0.06, "isotope": "2H", "quadrupole_coupling_size_MHz": 0.199, "highest_NQR_line_MHz": 0.152}, "H11": {"Vzz_1e21_V_per_m2": 2.8, "asymmetry": 0.03, "isotope": "2H", "quadrupole_coupling_size_MHz": 0.193, "highest_NQR_line_MHz": 0.147}, "N1": {"Vzz_1e21_V_per_m2": -7.13, "asymmetry": 0.5, "Vzz_axis": "at 89° to the line to its nearest atom, an H", "isotope": "14N", "quadrupole_coupling_size_MHz": 3.52, "highest_NQR_line_MHz": 3.08}, "N2": {"Vzz_1e21_V_per_m2": -6.78, "asymmetry": 0.36, "Vzz_axis": "at 57° to its shortest bond (to C)", "isotope": "14N", "quadrupole_coupling_size_MHz": 3.35, "highest_NQR_line_MHz": 2.82}, "N3": {"Vzz_1e21_V_per_m2": -7.56, "asymmetry": 0.56, "Vzz_axis": "at 88° to the line to its nearest atom, an H", "isotope": "14N", "quadrupole_coupling_size_MHz": 3.74, "highest_NQR_line_MHz": 3.33}, "S1": {"Vzz_1e21_V_per_m2": 17.0, "asymmetry": 0.68, "isotope": "33S", "quadrupole_coupling_size_MHz": 28.5, "highest_NQR_line_MHz": 15.3}, "S2": {"Vzz_1e21_V_per_m2": 20.9, "asymmetry": 0.54, "isotope": "33S", "quadrupole_coupling_size_MHz": 35.1, "highest_NQR_line_MHz": 18.4}}}, "structure": {"cell": {"a": 5.649, "b": 8.684, "c": 11.762, "alpha": 105.93, "beta": 95.56, "gamma": 94.67}, "sites": [["C", "2i", 0.0085, 0.1981, 0.1278], ["C", "2i", 0.072, 0.2934, 0.4979], ["C", "2i", 0.1009, 0.7728, 0.3395], ["C", "2i", 0.0816, 0.1321, 0.6722], ["C", "2i", 0.1046, 0.6922, 0.4267], ["C", "2i", 0.2361, 0.0288, 0.8371], ["C", "2i", 0.2555, 0.1997, 0.5113], ["C", "2i", 0.2618, 0.1193, 0.5983], ["C", "2i", 0.2921, 0.4241, 0.1307], ["C", "2i", 0.3543, 0.3426, 0.2107], ["C", "2i", 0.4262, 0.6172, 0.7013], ["H", "2i", 0.092, 0.0345, 0.2545], ["H", "2i", 0.0665, 0.3533, 0.4282], ["H", "2i", 0.24, 0.7642, 0.2815], ["H", "2i", 0.2478, 0.6189, 0.4354], ["H", "2i", 0.3122, 0.9155, 0.9652], ["H", "2i", 0.2998, 0.5284, 0.72], ["H", "2i", 0.4014, 0.0436, 0.6074], ["H", "2i", 0.3392, 0.7251, 0.7016], ["H", "2i", 0.39, 0.5275, 0.1156], ["H", "2i", 0.3923, 0.1868, 0.4517], ["H", "2i", 0.4703, 0.567, 0.6108], ["N", "2i", 0.0655, 0.0379, 0.7527], ["N", "2i", 0.192, 0.214, 0.2084], ["N", "2i", 0.1851, 0.9175, 0.8967], ["S", "2i", 0.0205, 0.3402, 0.0488], ["S", "2i", 0.501, 0.1452, 0.8752]], "relaxed_in": "r²SCAN+rVV10", "starting_structure": "a measured one from the Crystallography Open Database"}, "ground_state": {"method": "r²SCAN+rVV10", "program": "dft", "energy_above_hull_meV_per_atom": 190, "magnetic_order": "none"}, "notes_on_the_results": {"notes": ["By Löwdin's projections, N1's p orbital along the axis of Vzz holds 1.57 electrons, and the two across it 1.24 each on average; N2's p orbital along the axis of Vzz holds 1.54 electrons, and the two across it 1.20 each on average; N3's p orbital along the axis of Vzz holds 1.58 electrons, and the two across it 1.24 each on average. These counts move charge from anions to cations, so they compare only between sites with like neighbours, and to about 0.03 electron. In our tests such counts followed large changes of a gradient, but not always those of about 10%.", "Where the asymmetry is near 1, Vzz's sign and axis say little.", "The remaining notes are on the crystal's structure and ground state.", "Its volume ends 7% smaller than in the measured structure from which it began. The calculation leaves out thermal and zero-point expansion."]}, "run_times": {"this_property": ["r²SCAN+rVV10 single point with electric field gradients (54 atoms, 84 k-points): 26 s on 16 vCPUs (AMD EPYC).", "r²SCAN+rVV10 single point (54 atoms, 84 k-points): 40 s on 16 vCPUs (AMD EPYC).", "Together these used 18 vCPU-minutes."]}}